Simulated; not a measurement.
{"formula": "TaNb2Ge", "space_group": "I-4", "property": "electric field gradients and quadrupole couplings", "method": {"name": "r²SCAN", "program": "dft", "known_error": "In our tests on 74 crystals, 83 quadrupole couplings of various elements lay typically 10% from the measured ones, and within 25% four times in five, though small ones can be far off."}, "notes": ["The gradients are for atoms at rest. Vzz is the tensor's principal value of largest size. A coupling is the size of eQVzz/h, for the isotope's tabulated quadrupole moment Q (Stone, IAEA, INDC(NDS)-0833, 2021). A site's number counts its element's sites in the structure's order.", "Spin–orbit coupling is left out, which can move the gradients at and beside Ta. In our tests it moved some heavy elements' by next to nothing, and Bi's in Bi₂Se₃ by over half."], "caution": "Some of these results are doubtful; see the notes after them.", "values": {"sites": {"Ta": {"Vzz_1e21_V_per_m2": -15.4, "asymmetry": 0.57, "isotope": "181Ta", "quadrupole_coupling_size_MHz": 1183, "highest_NQR_line_MHz": 245}, "Nb1": {"Vzz_1e21_V_per_m2": -8.45, "asymmetry": 0.84, "Vzz_axis": "at 54° to its shortest bond (to Ge)", "isotope": "93Nb", "quadrupole_coupling_size_MHz": 65.3, "highest_NQR_line_MHz": 10.2}, "Nb2": {"Vzz_1e21_V_per_m2": 5.2, "asymmetry": 0.88, "Vzz_axis": "at 23° to its shortest bond (to Nb)", "isotope": "93Nb", "quadrupole_coupling_size_MHz": 40.2, "highest_NQR_line_MHz": 6.26}, "Ge": {"Vzz_1e21_V_per_m2": 6.63, "asymmetry": 0.35, "isotope": "73Ge", "quadrupole_coupling_size_MHz": 31.4, "highest_NQR_line_MHz": 5.18}}}, "structure": {"cell": {"a": 10.36, "c": 5.197}, "sites": [["Ta", "8g", 0.193, 0.2159, 0.2407], ["Nb", "8g", 0.0132, 0.6452, 0.9844], ["Nb", "8g", 0.0819, 0.0967, 0.767], ["Ge", "8g", 0.0254, 0.7089, 0.4823]], "relaxed_in": "r²SCAN", "starting_structure": "a calculated one from the Alexandria database"}, "ground_state": {"method": "r²SCAN", "program": "dft", "energy_above_hull_meV_per_atom": 46, "magnetic_order": "none"}, "notes_on_the_results": {"notes": ["By Löwdin's projections, Nb1's d orbitals hold 4.35 electrons, and dxy + dx²−y² − (dxz + dyz)/2 − dz² is −0.12, with z along the axis of Vzz; Nb2's d orbitals hold 4.30 electrons, and dxy + dx²−y² − (dxz + dyz)/2 − dz² is −0.10, with z along the axis of Vzz. These counts move charge from anions to cations, so they compare only between sites with like neighbours, and to about 0.03 electron. A positive imbalance makes Vzz more positive, but uneven p orbitals, which aren't counted, often outweigh it.", "At Ta and Ge, a coarser mesh of k-points may change the gradient by up to a quarter, or by 0.04 × 10²¹ V/m² where it is small.", "Where the asymmetry is near 1, Vzz's sign and axis say little."]}, "run_times": {"this_property": ["r²SCAN single point with electric field gradients, 2 runs (16 atoms): 22 s (320 k-points) and 34 s (648 k-points) on 16 vCPUs (Intel Xeon).", "r²SCAN single point (16 atoms, 320 k-points): 32 s on 16 vCPUs (Intel Xeon).", "Together these used 23 vCPU-minutes."]}}